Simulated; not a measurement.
{"material": "amorphous Si₀.₆Ga₀.₄O₁.₈ on monolayer MoS₂", "family": "amorphous insulators on monolayer channels", "design": {"channel": "MoS2", "host": "Si", "guest": "Ga", "share": 0.4, "nitrogen": 0}, "what": "one cell of amorphous Si₀.₆Ga₀.₄O₁.₈", "formula": "Ga16O72Si24", "method": "Quenched from the melt with the learned potential PET-MAD, which also gave the vibrations, and relaxed with its cell in r²SCAN (our DFT code). The gap with vibrations is from one snapshot, so its difference from the gap at rest is noisy. A gap is at Γ. It passes over one filled level for every 20 anions, and up to as many empty ones that are spread over fewer than ten atoms. The optical permittivity is from r²SCAN in VASP.", "check_against_measurements": {"summary": "This method failed its check, against 20 barriers for holes by photoemission on MoS₂ and WS₂ of one or more layers. A change of insulator was 1.31 eV off (root mean square), where 0.5 was allowed and predicting no change gives 1.28. The values were 1.0 eV off, and the worst, one each of TiO₂ and ZnO, 2.5 eV. Three changes of channel on silica were 0.95 eV off, against 0.57. Six conduction edges by internal photoemission were from 0.4 eV too low to 1.4 eV too high. These figures are from before hydrogen was tethered to the anions in the melt. The channel's gap, which the barrier for electrons subtracts, is unchecked, as are the density, the permittivity and the bonds.", "properties": {}}, "caveats": ["By our own rule, a cell is partly crystallised if its cations' strongest Bragg peak is over half a perfect crystal's. Glassy ones have 0.15 to 0.4 of it, and some lie between.", "The hybrid's gaps of these glasses can miss those of real films by about 2 eV either way. Silica's is 9.9 eV against a measured 8.9 (Afanas'ev and Stesmans, 2000)."], "quench_ps": 13.8, "partly_crystallised": false, "density_g_cm3": 3.043, "optical_permittivity_zz": 2.415, "gap_ev": {"r2scan": 3.941, "hse06": 5.148, "dielectric_dependent_pbe0": 7.648, "dielectric_dependent_pbe0_with_vibrations": 7.222}, "cations": {"Ga": {"anions_around": 4.188, "median_bond_angstrom": 1.869}, "Si": {"anions_around": 4.0, "median_bond_angstrom": 1.621}}, "largest_force_left_ev_angstrom": 0.044, "structure_from_learned_potential": {"lattice_angstrom": [[11.703, 0.0, 0.0], [0.0, 11.703, 0.0], [0.0, 0.0, 11.703]], "sites_fractional": [["O", 0.4839, 0.0809, 0.4086], ["O", 0.2065, 0.3232, 0.3452], ["O", 0.8574, 0.8518, 0.2649], ["O", 0.3078, 0.4391, 0.5121], ["Si", 0.4047, 0.0074, 0.3197], ["Si", 0.7569, 0.0157, 0.5424], ["Ga", 0.3224, 0.5821, 0.5631], ["Si", 0.3222, 0.3895, 0.3848], ["O", 0.7666, 0.6761, 0.152], ["O", 0.8554, 0.1121, 0.5152], ["O", 0.0755, 0.1616, 0.2343], ["Si", 0.1812, 0.2748, 0.8622], ["O", 0.5192, 0.247, 0.5609], ["O", 0.7926, 0.7118, 0.8126], ["O", 0.1366, 0.7434, 0.3644], ["Si", 0.024, 0.3588, 0.6624], ["Ga", 0.6928, 0.5756, 0.392], ["O", 0.0751, 0.3701, 0.1682], ["O", 0.8434, 0.6423, 0.3643], ["Ga", 0.7505, 0.6272, 0.6929], ["O", 0.1216, 0.3439, 0.756], ["Ga", 0.9269, 0.1253, 0.2187], ["O", 0.2539, 0.168, 0.8171], ["Si", 0.6148, 0.4928, 0.8941], ["O", 0.3214, 0.8312, 0.9487], ["O", 0.4967, 0.6507, 0.1916], ["Si", 0.8652, 0.7141, 0.2484], ["O", 0.6055, 0.6478, 0.6533], ["O", 0.5382, 0.6007, 0.8635], ["O", 0.4325, 0.1949, 0.9834], ["O", 0.2624, 0.367, 0.9233], ["O", 0.9934, 0.4604, 0.3536], ["O", 0.0177, 0.255, 0.5726], ["Ga", 0.0829, 0.0746, 0.9973], ["O", 0.9118, 0.5067, 0.912], ["O", 0.0226, 0.7016, 0.7818], ["O", 0.0985, 0.9189, 0.9418], ["O", 0.7968, 0.3028, 0.9108], ["O", 0.036, 0.4776, 0.5895], ["Si", 0.1582, 0.2739, 0.2246], ["Si", 0.5079, 0.1154, 0.8963], ["Si", 0.8413, 0.415, 0.8414], ["O", 0.6413, 0.1353, 0.9214], ["Si", 0.215, 0.7602, 0.4758], ["O", 0.6597, 0.4757, 0.2677], ["O", 0.4148, 0.8713, 0.3313], ["O", 0.6875, 0.5274, 0.0106], ["O", 0.7323, 0.9403, 0.4325], ["Si", 0.8908, 0.9967, 0.7437], ["O", 0.6812, 0.2398, 0.7285], ["Si", 0.2181, 0.8948, 0.0108], ["Ga", 0.1555, 0.705, 0.2198], ["Si", 0.5009, 0.662, 0.7439], ["O", 0.8095, 0.9403, 0.6466], ["O", 0.2388, 0.0304, 0.0436], ["O", 0.1591, 0.8318, 0.1209], ["O", 0.2703, 0.1075, 0.5625], ["Si", 0.3819, 0.5587, 0.1828], ["Ga", 0.9978, 0.8528, 0.0777], ["O", 0.2091, 0.8925, 0.5152], ["Si", 0.5181, 0.2142, 0.4236], ["Si", 0.9162, 0.7601, 0.8451], ["O", 0.3865, 0.6027, 0.6993], ["Ga", 0.0313, 0.6295, 0.6488], ["O", 0.8347, 0.0997, 0.8166], ["O", 0.992, 0.7114, 0.186], ["O", 0.3397, 0.7022, 0.4665], ["Si", 0.5826, 0.1753, 0.6572], ["O", 0.4751, 0.9836, 0.913], ["O", 0.637, 0.8814, 0.2396], ["O", 0.2666, 0.626, 0.1505], ["Si", 0.4017, 0.8849, 0.8453], ["Ga", 0.3104, 0.0848, 0.7057], ["O", 0.4247, 0.2978, 0.3692], ["O", 0.5413, 0.3785, 0.9002], ["Ga", 0.9117, 0.5169, 0.4698], ["O", 0.0801, 0.2158, 0.9416], ["O", 0.8905, 0.4957, 0.1517], ["O", 0.766, 0.4479, 0.4581], ["Si", 0.9589, 0.4101, 0.2302], ["Ga", 0.7368, 0.3454, 0.3307], ["Si", 0.7487, 0.9376, 0.2936], ["Ga", 0.3462, 0.1302, 0.1033], ["Ga", 0.6317, 0.575, 0.1495], ["Ga", 0.5347, 0.7804, 0.3052], ["O", 0.9246, 0.7408, 0.9852], ["O", 0.9174, 0.8977, 0.8319], ["O", 0.0003, 0.0528, 0.6783], ["O", 0.8752, 0.6196, 0.5945], ["Ga", 0.4045, 0.3648, 0.9776], ["O", 0.2699, 0.0372, 0.3495], ["O", 0.4834, 0.1389, 0.7549], ["Si", 0.207, 0.0246, 0.4722], ["O", 0.9013, 0.3703, 0.7266], ["O", 0.4336, 0.4703, 0.0898], ["O", 0.5972, 0.6876, 0.41], ["O", 0.266, 0.2535, 0.1419], ["Ga", 0.8552, 0.5888, 0.0334], ["O", 0.6431, 0.2339, 0.3707], ["O", 0.436, 0.0511, 0.1932], ["O", 0.7929, 0.0624, 0.2529], ["O", 0.9703, 0.0143, 0.0947], ["Si", 0.7404, 0.1945, 0.8461], ["O", 0.3221, 0.9402, 0.75], ["O", 0.1626, 0.6735, 0.5775], ["Si", 0.9887, 0.1214, 0.5564], ["O", 0.3584, 0.4961, 0.3032], ["O", 0.7212, 0.4822, 0.7962], ["O", 0.4836, 0.7932, 0.7864], ["O", 0.0727, 0.0645, 0.4634], ["O", 0.64, 0.066, 0.5964], ["O", 0.8704, 0.2955, 0.2534]]}, "structure_after_r2scan": {"lattice_angstrom": [[11.599, -0.317, 0.572], [-0.317, 11.75, -0.456], [0.572, -0.456, 11.833]], "sites_fractional": [["O", 0.4918, 0.0724, 0.3993], ["O", 0.2004, 0.3293, 0.3743], ["O", 0.8709, 0.8423, 0.2405], ["O", 0.3429, 0.4658, 0.5052], ["Si", 0.4144, 0.0128, 0.3009], ["Si", 0.7709, 0.0029, 0.5571], ["Ga", 0.388, 0.6138, 0.513], ["Si", 0.3289, 0.3868, 0.391], ["O", 0.7719, 0.6496, 0.1485], ["O", 0.8682, 0.1055, 0.531], ["O", 0.0536, 0.172, 0.2831], ["Si", 0.1675, 0.2619, 0.8735], ["O", 0.5327, 0.2341, 0.5614], ["O", 0.7984, 0.723, 0.8202], ["O", 0.1244, 0.7553, 0.3548], ["Si", 0.0398, 0.3589, 0.6774], ["Ga", 0.6588, 0.5773, 0.3952], ["O", 0.087, 0.3651, 0.1904], ["O", 0.8098, 0.6607, 0.3691], ["Ga", 0.7679, 0.6315, 0.6997], ["O", 0.0963, 0.3111, 0.7807], ["Ga", 0.9125, 0.1314, 0.2396], ["O", 0.2331, 0.1455, 0.8282], ["Si", 0.5987, 0.4991, 0.8734], ["O", 0.3129, 0.8276, 0.9407], ["O", 0.4911, 0.6405, 0.1984], ["Si", 0.857, 0.7018, 0.2443], ["O", 0.6386, 0.6638, 0.6408], ["O", 0.528, 0.5971, 0.8293], ["O", 0.4171, 0.203, 0.9814], ["O", 0.2546, 0.3624, 0.9169], ["O", 0.9675, 0.4827, 0.3398], ["O", 0.0371, 0.256, 0.5779], ["Ga", 0.0917, 0.0758, 0.0081], ["O", 0.9101, 0.5261, 0.8994], ["O", 0.029, 0.7192, 0.7774], ["O", 0.0974, 0.9213, 0.9501], ["O", 0.7812, 0.3252, 0.902], ["O", 0.0971, 0.4771, 0.6394], ["Si", 0.1506, 0.2735, 0.2574], ["Si", 0.4981, 0.1231, 0.8908], ["Si", 0.8353, 0.4314, 0.8318], ["O", 0.6292, 0.1505, 0.9168], ["Si", 0.2097, 0.763, 0.4549], ["O", 0.6496, 0.4781, 0.2602], ["O", 0.417, 0.8775, 0.2846], ["O", 0.6562, 0.5323, 0.9908], ["O", 0.7728, 0.9107, 0.4497], ["Si", 0.8921, 0.0051, 0.7582], ["O", 0.692, 0.2278, 0.7189], ["Si", 0.21, 0.8918, 0.0137], ["Ga", 0.1422, 0.7011, 0.211], ["Si", 0.5194, 0.6791, 0.7257], ["O", 0.8054, 0.9451, 0.6684], ["O", 0.2375, 0.0256, 0.0598], ["O", 0.1377, 0.8239, 0.1172], ["O", 0.2822, 0.1034, 0.5716], ["Si", 0.3735, 0.5482, 0.182], ["Ga", 0.9805, 0.8718, 0.0902], ["O", 0.2283, 0.8946, 0.5022], ["Si", 0.5176, 0.2087, 0.4245], ["Si", 0.9221, 0.7751, 0.8524], ["O", 0.4081, 0.6538, 0.6583], ["Ga", 0.0561, 0.6227, 0.6534], ["O", 0.8361, 0.1142, 0.8305], ["O", 0.9834, 0.6652, 0.1828], ["O", 0.3374, 0.7107, 0.4137], ["Si", 0.5889, 0.1652, 0.6513], ["O", 0.4611, 0.9939, 0.914], ["O", 0.6482, 0.8333, 0.2871], ["O", 0.2608, 0.6142, 0.1632], ["Si", 0.4036, 0.885, 0.8413], ["Ga", 0.3059, 0.068, 0.7097], ["O", 0.4183, 0.2842, 0.3866], ["O", 0.5266, 0.3795, 0.8664], ["Ga", 0.8797, 0.5459, 0.4541], ["O", 0.0735, 0.2153, 0.974], ["O", 0.9035, 0.4591, 0.1203], ["O", 0.7366, 0.4629, 0.4513], ["Si", 0.9582, 0.4057, 0.2206], ["Ga", 0.7239, 0.3576, 0.3177], ["Si", 0.757, 0.9156, 0.315], ["Ga", 0.348, 0.1328, 0.1122], ["Ga", 0.6244, 0.5629, 0.1388], ["Ga", 0.4975, 0.7627, 0.3205], ["O", 0.9272, 0.7543, 0.9916], ["O", 0.9188, 0.9136, 0.8437], ["O", 0.0052, 0.0587, 0.685], ["O", 0.8985, 0.6061, 0.5964], ["Ga", 0.3947, 0.3625, 0.963], ["O", 0.2809, 0.0451, 0.3464], ["O", 0.4817, 0.1361, 0.753], ["Si", 0.2208, 0.0254, 0.4731], ["O", 0.9034, 0.3804, 0.717], ["O", 0.4265, 0.4695, 0.0748], ["O", 0.537, 0.6603, 0.4282], ["O", 0.2596, 0.2442, 0.1683], ["Ga", 0.8975, 0.5877, 0.0433], ["O", 0.6383, 0.2373, 0.3536], ["O", 0.4521, 0.0712, 0.1834], ["O", 0.7848, 0.044, 0.2801], ["O", 0.968, 0.029, 0.1116], ["Si", 0.7376, 0.2053, 0.8411], ["O", 0.3342, 0.9276, 0.7439], ["O", 0.1611, 0.6857, 0.5547], ["Si", 0.0012, 0.1221, 0.5666], ["O", 0.361, 0.4715, 0.289], ["O", 0.7228, 0.4918, 0.7828], ["O", 0.5068, 0.8049, 0.7931], ["O", 0.0865, 0.0552, 0.4732], ["O", 0.6418, 0.05, 0.5873], ["O", 0.8624, 0.2939, 0.2503]]}, "run_times": ["r²SCAN and HSE06 on the channel in our DFT code, 2 runs (3 to 12 atoms): 8 to 30 s each on 16 vCPUs (AMD EPYC, Intel Xeon).", "melt, quench and vibrations of the glass with PET-MAD, 6 runs (112 atoms): 2,393 to 4,398 s each on 4 vCPUs (AMD EPYC).", "r²SCAN relaxation of the glass in our DFT code, 6 runs (112 atoms): 117 to 2,294 s each on 16 vCPUs (AMD EPYC, Intel Xeon).", "levels of the glass in our DFT code, once with HSE06 and twice with dielectric-dependent PBE0, 6 runs (112 atoms): 257 to 358 s each on 16 vCPUs (AMD EPYC).", "melt and quench of the film with PET-MAD, 16 runs (138 atoms): 972 to 2,376 s each on 4 vCPUs (AMD EPYC, Intel Xeon).", "relaxation of the sheet on the film with PET-MAD and D3, 16 runs (174 atoms): 334 to 1,632 s each on 4 vCPUs (AMD EPYC, Intel Xeon).", "r²SCAN+rVV10 relaxation of the stack in our DFT code, 16 runs (174 atoms): 50 to 188 s each on 16 vCPUs (AMD EPYC, Intel Xeon)."]}